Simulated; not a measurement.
{"material": "amorphous SiO₂/largely crystalline HfO₂ with an oxide layer of 50% Ca and 50% Y", "family": "dipole layers between amorphous silica and largely crystalline hafnia", "design": {"dopant": "Ca", "codopant": "Y", "share": 50}, "added_cations_1e14_per_cm2": {"Ca": 3.63, "Y": 3.63}, "method": "Learned potentials made this structure. NEP89 quenched the two films, and PET-MAD relaxed them, and then, with every mass set to 25 u, melted the middle of the stack at 5000 K, held it at 3200 K for 4.5 ps, cooled it to 1400 K in 9 ps and then to 100 K, and relaxed it. r²SCAN at 500 eV (PAW, Γ point, dipole correction) then relaxed it for up to 12 steps, towards 0.12 eV/Å. Atoms tagged 0 stayed where the potentials put them, and those tagged 2 moved as one body. The undoped stacks' and crystalline oxides' values were calculated beforehand in the DFT code, with the same PAW files. A threshold shift is the vacuum step of a blank, which is the same stack with a layer of HfO₂, less this stack's.", "check_against_measurements": "This method missed its check: for six elements, differences between mean shifts were 0.32 V off, where 0.25 was allowed and predicting no change gives 0.44. That supports a large change's direction, and not its size. The other quantities are unchecked. No measured shift was compared for Ca. Measured with Y alone, in other stacks: −0.14 V for 0.1 nm of its oxide, and −0.22 V for 0.7 nm (Zheng et al., IEEE Transactions on Electron Devices, 2022).", "limits": "There is no silicon channel, gate metal or fixed charge, and the layer was put at the interface by hand. The potentials have no explicit long-range electrostatics. PET-MAD's energies favour large dipoles more than r²SCAN's do, so it probably exaggerates differences between layers. The slab's free faces can set its gap. The melt's height is fixed by an assumed volume for each oxide, which the added thickness mostly repeats.", "note": "This is one small glass. Its step scatters from glass to glass by 0.6 to 1.2 V, depending on the layer, so only the mean of many is a prediction. A state's shares are as the DFT code divides it among the atoms, and another division would give other shares.", "zero_of_the_shifts": "The blank only adds HfO₂ to HfO₂, which should shift nothing, yet its vacuum step lies 0.26 ± 0.05 V from that of the stack with no layer, for an unknown cause. So the zero of these shifts is unsure by about that much, and those from the blank were mostly more negative than the measured ones.", "threshold_shift_of_all_cells_V": {"mean": -0.735, "standard_error": 0.08, "cells": 128, "mean_from_the_stack_with_no_layer": -0.47}, "r2SCAN": {"vacuum_step_hafnia_less_silica_eV": -0.122, "slab_gap_eV": 3.923, "highest_filled_state_shares": {"O": 0.96, "Si": 0.0, "Hf": 0.04, "Ca": 0.0, "Y": 0.0}, "lowest_empty_state_shares": {"O": 0.61, "Si": 0.29, "Hf": 0.06, "Ca": 0.03, "Y": 0.02}, "threshold_shift_V": -0.844, "largest_force_left_eV_per_angstrom": 0.358, "dopants": {"Ca": {"effective_coordination_number": 4.67, "oxygen_bond_angstrom": 2.33, "share_of_its_oxygens_on_Si": 0.67, "share_of_its_oxygens_on_Hf": 0.5}, "Y": {"effective_coordination_number": 5.71, "oxygen_bond_angstrom": 2.298, "share_of_its_oxygens_on_Si": 0.57, "share_of_its_oxygens_on_Hf": 0.57}}, "Si_O_Si_bridges": 40, "oxygens_on_one_Si": 17, "O_O_bonds": 0}, "HSE06_on_that_structure": {"vacuum_step_hafnia_less_silica_eV": -0.174, "slab_gap_eV": 4.878}, "structure_from_the_learned_potentials": {"cell_angstrom": [10.5, 10.5, 29.0], "elements": "O Si Si Si O O O Si O O O O O O O Si O O Si Si O O Si O O Si O O Si O Si O Si O Si O O O Si O O O O O Si Si O O O Si O O O O Si O O Si O O O O O Si O Si O Si Si Si O O O O Hf O O O Hf Hf O Hf O Hf Hf O O Hf O O O O Hf O O O O Hf Hf O O O Hf O O Hf O O O O Hf O Hf Hf O O Hf Hf Hf O O O O O O O O O Hf O O Hf Hf Hf Hf O O O O Hf O O O O Ca O O Y O Ca Y O Ca O Y O Ca O O O Y O", "tags": "000101011001010100111011011100010111100000010000100101010111101011000101121212111112222212121112122222221121222112121211212212111121221211222111111111111111111111", "positions_angstrom": [[7.743, 0.365, 5.598], [9.655, 6.299, 8.216], [7.18, 1.645, 6.473], [8.905, 6.896, 11.279], [1.966, 5.513, 5.8], [2.708, 4.268, 9.664], [10.245, 7.582, 7.431], [2.192, 8.799, 10.238], [1.04, 9.853, 10.824], [6.762, 8.245, 5.403], [7.498, 1.3, 8.051], [7.921, 0.448, 12.345], [8.402, 5.485, 7.566], [6.11, 8.248, 10.736], [0.429, 5.288, 8.138], [3.46, 2.247, 14.506], [3.124, 0.401, 6.824], [3.268, 7.054, 7.562], [6.309, 5.481, 16.312], [2.913, 5.795, 10.428], [4.33, 6.341, 9.761], [9.973, 4.476, 5.846], [0.17, 6.497, 13.873], [4.51, 7.454, 12.897], [5.882, 6.712, 7.391], [8.773, 1.812, 11.769], [8.422, 8.444, 11.743], [7.374, 10.335, 10.108], [1.796, 0.036, 7.694], [5.55, 1.588, 6.273], [4.544, 6.226, 8.149], [5.366, 6.594, 15.564], [3.195, 3.532, 8.24], [9.378, 6.837, 9.729], [7.08, 4.311, 11.853], [5.598, 4.257, 11.328], [9.593, 2.283, 13.076], [1.057, 1.199, 8.588], [6.973, 10.341, 8.6], [4.412, 6.795, 5.264], [4.245, 4.676, 7.766], [9.366, 8.758, 5.412], [4.045, 2.17, 8.349], [2.81, 5.277, 11.939], [7.913, 9.271, 5.992], [8.308, 4.665, 6.169], [7.144, 5.593, 5.365], [2.264, 9.379, 8.74], [7.255, 4.2, 13.438], [2.872, 6.86, 5.984], [5.365, 10.351, 8.242], [1.955, 7.172, 10.284], [7.734, 9.245, 7.641], [3.569, 9.124, 11.046], [6.051, 6.814, 5.779], [7.892, 3.009, 11.168], [7.751, 3.126, 6.143], [7.139, 9.425, 11.402], [5.748, 3.978, 16.17], [8.969, 7.96, 19.274], [0.584, 8.132, 17.602], [1.903, 3.441, 7.228], [10.136, 6.836, 12.362], [0.908, 4.65, 6.706], [9.823, 1.263, 10.653], [4.862, 8.465, 11.756], [0.64, 10.018, 6.723], [0.274, 8.526, 6.232], [4.538, 0.976, 7.391], [0.884, 0.981, 10.277], [1.712, 7.989, 5.594], [5.837, 9.696, 12.504], [7.468, 1.521, 17.654], [2.254, 5.72, 21.915], [6.903, 2.235, 19.485], [10.227, 2.225, 21.708], [1.466, 2.148, 18.029], [2.255, 9.22, 21.918], [10.406, 1.744, 19.286], [5.633, 2.038, 16.6], [0.273, 10.088, 15.284], [9.755, 4.93, 19.764], [8.958, 0.128, 19.73], [3.72, 9.219, 23.315], [6.385, 0.476, 22.213], [7.5, 2.227, 21.916], [4.972, 5.725, 21.731], [6.385, 7.474, 22.214], [4.07, 7.639, 18.699], [5.015, 0.473, 23.688], [2.66, 9.82, 16.414], [7.831, 3.976, 23.732], [7.359, 9.209, 19.509], [6.259, 4.122, 20.088], [8.827, 3.19, 19.379], [7.497, 9.226, 21.918], [6.993, 8.835, 17.601], [3.72, 2.219, 23.315], [8.977, 2.224, 23.296], [10.269, 7.475, 23.663], [7.829, 0.477, 23.731], [10.226, 5.724, 21.708], [3.719, 5.719, 23.313], [4.972, 9.225, 21.732], [1.241, 7.559, 20.019], [8.812, 0.646, 16.29], [2.572, 7.469, 23.732], [6.366, 0.419, 20.108], [2.572, 3.969, 23.731], [5.016, 7.471, 23.689], [1.14, 0.47, 22.196], [6.358, 5.958, 17.886], [0.053, 9.192, 19.412], [1.14, 3.969, 22.193], [1.131, 0.392, 20.104], [2.572, 0.469, 23.736], [6.448, 0.417, 14.125], [8.977, 5.723, 23.296], [2.326, 6.765, 18.45], [3.6, 2.081, 16.132], [10.271, 3.971, 23.664], [10.167, 5.656, 18.076], [10.268, 0.474, 23.664], [5.016, 3.973, 23.69], [6.379, 7.506, 20.146], [4.973, 2.226, 21.732], [7.33, 1.9, 15.172], [1.673, 7.179, 14.016], [5.247, 5.922, 19.539], [0.08, 4.918, 14.121], [2.255, 2.218, 21.918], [1.468, 1.046, 16.297], [1.14, 7.47, 22.194], [8.976, 9.224, 23.296], [1.362, 8.401, 15.787], [7.499, 5.725, 21.917], [8.089, 9.917, 14.852], [10.323, 0.232, 17.738], [7.83, 7.474, 23.73], [6.385, 3.975, 22.214], [10.225, 9.224, 21.708], [0.858, 3.85, 20.043], [5.137, 2.288, 18.489], [3.276, 3.745, 13.927], [1.117, 3.252, 12.883], [9.969, 7.415, 15.062], [7.904, 5.522, 15.942], [8.755, 3.71, 14.779], [10.031, 2.11, 15.901], [3.126, 2.881, 19.414], [3.604, 5.956, 14.027], [1.867, 1.917, 11.129], [9.778, 9.722, 13.281], [5.493, 0.012, 15.824], [8.875, 7.155, 17.101], [3.388, 5.151, 19.045], [3.936, 3.023, 11.545], [7.855, 5.722, 11.446], [1.978, 1.58, 14.331], [2.757, 7.008, 16.455], [4.853, 8.49, 16.775], [4.737, 1.622, 13.704]]}, "structure_after_r2SCAN": {"cell_angstrom": [10.5, 10.5, 29.0], "elements": "O Si Si Si O O O Si O O O O O O O Si O O Si Si O O Si O O Si O O Si O Si O Si O Si O O O Si O O O O O Si Si O O O Si O O O O Si O O Si O O O O O Si O Si O Si Si Si O O O O Hf O O O Hf Hf O Hf O Hf Hf O O Hf O O O O Hf O O O O Hf Hf O O O Hf O O Hf O O O O Hf O Hf Hf O O Hf Hf Hf O O O O O O O O O Hf O O Hf Hf Hf Hf O O O O Hf O O O O Ca O O Y O Ca Y O Ca O Y O Ca O O O Y O", "tags": "000101011001010100111011011100010111100000010000100101010111101011000101121212111112222212121112122222221121222112121211212212111121221211222111111111111111111111", "positions_angstrom": [[7.743, 0.365, 5.598], [9.655, 6.299, 8.216], [7.18, 1.645, 6.473], [8.943, 6.55, 11.328], [1.966, 5.513, 5.8], [2.685, 4.237, 9.626], [10.245, 7.582, 7.431], [2.187, 8.776, 10.228], [1.003, 9.793, 10.799], [6.762, 8.245, 5.403], [7.498, 1.3, 8.051], [8.118, -0.017, 12.347], [8.402, 5.485, 7.566], [6.14, 8.166, 10.546], [0.429, 5.288, 8.138], [3.701, 1.828, 14.561], [3.124, 0.401, 6.824], [3.268, 7.054, 7.562], [6.567, 4.914, 16.224], [2.882, 5.753, 10.409], [4.324, 6.287, 9.766], [9.973, 4.476, 5.846], [0.393, 5.997, 13.889], [4.564, 7.272, 12.687], [5.882, 6.712, 7.391], [8.731, 1.499, 11.85], [8.372, 8.063, 11.727], [7.433, 10.24, 10.09], [1.796, 0.036, 7.694], [5.55, 1.588, 6.273], [4.544, 6.226, 8.149], [5.738, 5.957, 15.27], [3.195, 3.532, 8.24], [9.398, 6.665, 9.772], [7.11, 4.08, 12.196], [5.521, 4.294, 12.069], [9.588, 1.967, 13.113], [1.057, 1.199, 8.588], [6.973, 10.341, 8.6], [4.412, 6.795, 5.264], [4.245, 4.676, 7.766], [9.366, 8.758, 5.412], [4.045, 2.17, 8.349], [2.845, 5.106, 11.856], [7.913, 9.271, 5.992], [8.308, 4.665, 6.169], [7.144, 5.593, 5.365], [2.264, 9.379, 8.74], [7.565, 4.095, 13.704], [2.872, 6.86, 5.984], [5.365, 10.351, 8.242], [1.949, 7.139, 10.285], [7.734, 9.245, 7.641], [3.594, 9.076, 10.99], [6.051, 6.814, 5.779], [7.579, 2.612, 11.498], [7.751, 3.126, 6.143], [7.243, 9.225, 11.338], [6.181, 3.357, 16.144], [9.339, 7.305, 19.331], [0.928, 7.558, 17.591], [1.903, 3.441, 7.228], [10.177, 6.513, 12.445], [0.908, 4.65, 6.706], [9.765, 1.263, 10.589], [4.91, 8.339, 11.599], [0.64, 10.018, 6.723], [0.274, 8.526, 6.232], [4.538, 0.976, 7.391], [0.829, 0.929, 10.265], [1.712, 7.989, 5.594], [5.908, 9.484, 12.411], [7.745, 0.919, 17.606], [2.61, 5.038, 21.895], [7.167, 1.587, 19.421], [10.583, 1.543, 21.689], [1.664, 1.561, 18.039], [2.611, 8.539, 21.898], [10.674, 1.108, 19.341], [5.841, 1.428, 16.534], [0.493, 9.536, 15.242], [10.092, 4.294, 19.747], [9.302, -0.531, 19.776], [4.076, 8.537, 23.296], [6.741, -0.206, 22.194], [7.856, 1.546, 21.896], [5.328, 5.044, 21.712], [6.741, 6.792, 22.194], [4.304, 7.051, 18.847], [5.371, -0.209, 23.668], [2.838, 9.374, 16.422], [8.187, 3.294, 23.712], [7.72, 8.533, 19.54], [6.559, 3.509, 20.012], [9.115, 2.569, 19.364], [7.853, 8.544, 21.899], [7.439, 8.147, 17.617], [4.076, 1.537, 23.296], [9.333, 1.543, 23.276], [10.625, 6.793, 23.643], [8.185, -0.205, 23.711], [10.582, 5.042, 21.689], [4.075, 5.038, 23.294], [5.328, 8.543, 21.712], [1.561, 6.912, 20.021], [9.104, 0.038, 16.259], [2.928, 6.787, 23.712], [6.721, -0.243, 20.08], [2.928, 3.288, 23.712], [5.372, 6.789, 23.669], [1.496, -0.212, 22.177], [6.169, 5.536, 17.694], [0.406, 8.57, 19.426], [1.496, 3.288, 22.174], [1.472, -0.254, 20.079], [2.928, -0.213, 23.717], [6.647, -0.263, 14.24], [9.333, 5.042, 23.276], [2.618, 6.164, 18.437], [3.758, 1.766, 16.205], [10.626, 3.289, 23.644], [10.567, 5.047, 18.087], [10.624, -0.208, 23.644], [5.372, 3.291, 23.67], [6.731, 6.8, 20.109], [5.329, 1.544, 21.713], [7.606, 1.239, 15.147], [1.936, 6.565, 14.036], [5.474, 5.267, 19.556], [0.192, 4.434, 14.118], [2.611, 1.536, 21.898], [1.694, 0.525, 16.29], [1.496, 6.789, 22.174], [9.332, 8.542, 23.276], [1.704, 7.878, 15.778], [7.855, 5.043, 21.897], [8.289, 9.249, 14.876], [10.551, -0.357, 17.725], [8.186, 6.792, 23.711], [6.741, 3.293, 22.195], [10.581, 8.542, 21.689], [1.158, 3.182, 20.046], [5.399, 1.63, 18.448], [3.444, 3.224, 13.764], [1.186, 2.648, 13.138], [10.237, 6.937, 15.075], [8.209, 4.98, 16.221], [8.922, 3.196, 14.987], [10.294, 1.552, 15.85], [3.384, 2.25, 19.285], [4.13, 5.449, 13.676], [1.861, 1.81, 11.113], [9.895, 8.947, 13.364], [5.727, -0.689, 15.939], [9.273, 6.636, 17.135], [3.632, 4.525, 19.01], [3.859, 2.989, 11.401], [7.941, 5.311, 11.434], [2.298, 1.032, 14.33], [3.175, 6.59, 16.496], [5.259, 7.638, 16.886], [5.138, 1.217, 14.121]]}, "run_times": ["melt and quench of 2 cells with the learned potential PET-MAD, 64 runs (162 atoms): 2,284 to 5,014 s each on 4 vCPUs (AMD EPYC, Intel Xeon).", "r²SCAN relaxation, 128 runs (162 atoms): 101 to 951 s each on 16 vCPUs (AMD EPYC, Intel Xeon).", "HSE06 single point, 4 runs (162 atoms): 421 to 576 s each on 16 vCPUs (AMD EPYC)."]}